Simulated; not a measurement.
{"material": "amorphous SiO₂/largely crystalline HfO₂ with an oxide layer of 50% La and 50% Lu", "family": "dipole layers between amorphous silica and largely crystalline hafnia", "design": {"dopant": "La", "codopant": "Lu", "share": 50}, "added_cations_1e14_per_cm2": {"La": 3.63, "Lu": 3.63}, "method": "Learned potentials made this structure. NEP89 quenched the two films, and PET-MAD relaxed them, and then, with every mass set to 25 u, melted the middle of the stack at 5000 K, held it at 3200 K for 4.5 ps, cooled it to 1400 K in 9 ps and then to 100 K, and relaxed it. r²SCAN at 500 eV (PAW, Γ point, dipole correction) then relaxed it for up to 12 steps, towards 0.12 eV/Å. Atoms tagged 0 stayed where the potentials put them, and those tagged 2 moved as one body. The undoped stacks' and crystalline oxides' values were calculated beforehand in the DFT code, with the same PAW files. A threshold shift is the vacuum step of a blank, which is the same stack with a layer of HfO₂, less this stack's.", "check_against_measurements": "This method missed its check: for six elements, differences between mean shifts were 0.32 V off, where 0.25 was allowed and predicting no change gives 0.44. That supports a large change's direction, and not its size. The other quantities are unchecked. No measured shift was compared for Lu.", "limits": "There is no silicon channel, gate metal or fixed charge, and the layer was put at the interface by hand. The potentials have no explicit long-range electrostatics. PET-MAD's energies favour large dipoles more than r²SCAN's do, so it probably exaggerates differences between layers. The slab's free faces can set its gap. The melt's height is fixed by an assumed volume for each oxide, which the added thickness mostly repeats.", "note": "This is one small glass. Its step scatters from glass to glass by 0.6 to 1.2 V, depending on the layer, so only the mean of many is a prediction. A state's shares are as the DFT code divides it among the atoms, and another division would give other shares.", "zero_of_the_shifts": "The blank only adds HfO₂ to HfO₂, which should shift nothing, yet its vacuum step lies 0.26 ± 0.05 V from that of the stack with no layer, for an unknown cause. So the zero of these shifts is unsure by about that much, and those from the blank were mostly more negative than the measured ones.", "threshold_shift_of_all_cells_V": {"mean": -0.413, "standard_error": 0.068, "cells": 128, "mean_from_the_stack_with_no_layer": -0.148}, "r2SCAN": {"vacuum_step_hafnia_less_silica_eV": -1.173, "slab_gap_eV": 4.297, "highest_filled_state_shares": {"O": 0.95, "Si": 0.0, "Hf": 0.04, "La": 0.0, "Lu": 0.0}, "lowest_empty_state_shares": {"O": 0.46, "Si": 0.0, "Hf": 0.46, "La": 0.05, "Lu": 0.03}, "threshold_shift_V": -0.668, "largest_force_left_eV_per_angstrom": 0.116, "dopants": {"La": {"effective_coordination_number": 5.32, "oxygen_bond_angstrom": 2.418, "share_of_its_oxygens_on_Si": 0.29, "share_of_its_oxygens_on_Hf": 0.71}, "Lu": {"effective_coordination_number": 5.02, "oxygen_bond_angstrom": 2.169, "share_of_its_oxygens_on_Si": 0.38, "share_of_its_oxygens_on_Hf": 0.62}}, "Si_O_Si_bridges": 42, "oxygens_on_one_Si": 12, "O_O_bonds": 0}, "structure_from_the_learned_potentials": {"cell_angstrom": [10.5, 10.5, 29.0], "elements": "O Si O Si O O Si Si O Si O Si O O O O Si O O O O Si Si O O O Si O O O O O Si O O O O Si O O O O Si O O Si Si Si O O O Si O O Si O O O O O O Si Si O O O O O Si Si Si Si O Hf O O Hf O O O Hf Hf O O O Hf O Hf O Hf O O Hf O O O O Hf O O O O O Hf Hf O O Hf Hf O O Hf Hf O Hf O O Hf O O O O O O O O Hf O Hf O Hf O O O O O O Hf O O O Hf Hf Hf O O La O Lu La O La O O O O Lu O O Lu O Lu La O", "tags": "00111000011111000101011110011001010101110110101111110011011000000000001111222222211212111121222212111111212122222222212111122221112212121111211111111111111111111111", "positions_angstrom": [[10.264, 2.8, 5.278], [2.263, 7.018, 6.822], [1.988, 4.866, 15.788], [8.271, 1.76, 10.721], [3.85, 7.941, 10.558], [3.798, 2.827, 8.067], [10.419, 5.594, 7.318], [8.931, 3.667, 5.786], [3.517, 6.931, 5.819], [4.326, 9.131, 11.532], [4.989, 1.599, 9.92], [3.719, 2.566, 9.694], [7.066, 5.357, 12.18], [5.65, 9.778, 10.818], [2.628, 7.058, 8.403], [5.298, 7.05, 7.643], [6.586, 6.3, 8.235], [1.683, 1.419, 12.935], [7.691, 7.498, 8.3], [8.862, 6.423, 10.332], [1.378, 5.684, 6.639], [1.627, 5.553, 14.321], [2.373, 1.115, 14.496], [9.453, 2.346, 9.783], [0.608, 0.121, 10.899], [4.754, 1.205, 6.126], [3.985, 2.627, 6.463], [7.464, 0.764, 9.748], [3.16, 10.233, 11.631], [5.816, 10.239, 8.096], [1.142, 0.468, 5.908], [4.776, 8.678, 13.004], [9.658, 3.0, 8.348], [2.042, 10.106, 14.884], [2.437, 2.69, 5.914], [2.025, 4.598, 13.004], [10.167, 6.987, 8.094], [7.376, 6.477, 11.04], [3.73, 3.82, 10.734], [3.915, 1.43, 14.522], [7.506, 3.908, 5.0], [1.26, 8.218, 10.314], [5.937, 0.334, 9.601], [3.308, 9.922, 7.218], [8.419, 3.898, 13.532], [5.055, 7.336, 6.056], [0.461, 9.496, 9.749], [9.066, 7.504, 9.13], [6.346, 6.044, 9.835], [7.434, 3.121, 11.014], [9.422, 9.002, 9.617], [3.088, 4.956, 11.732], [1.452, 8.335, 6.314], [1.031, 9.946, 8.314], [2.505, 7.262, 9.983], [2.386, 1.793, 10.223], [5.306, 8.948, 5.832], [2.208, 5.874, 10.729], [7.569, 7.738, 12.035], [5.923, 6.235, 5.19], [10.247, 4.506, 8.5], [1.723, 9.815, 6.893], [6.281, 4.722, 5.762], [6.855, 5.044, 7.251], [4.933, 3.802, 5.834], [8.547, 2.899, 7.169], [9.44, 5.187, 6.096], [0.447, 2.175, 7.763], [0.943, 2.064, 6.193], [4.836, 10.209, 6.79], [1.981, 0.796, 11.433], [7.162, 3.736, 12.473], [2.439, 6.947, 14.271], [3.819, 5.373, 17.006], [0.622, 6.25, 23.936], [0.617, 8.692, 23.998], [9.371, 2.304, 23.575], [2.368, 6.299, 21.978], [4.117, 6.249, 23.935], [2.369, 1.052, 21.994], [2.368, 7.545, 23.567], [1.102, 3.327, 17.12], [6.744, 2.672, 16.413], [9.368, 9.024, 22.185], [4.293, 5.742, 12.418], [5.871, 2.304, 23.575], [4.008, 2.136, 19.535], [2.493, 0.849, 19.717], [8.657, 1.076, 12.112], [9.566, 6.182, 19.742], [5.865, 6.303, 21.977], [0.008, 5.791, 14.541], [0.621, 4.886, 22.46], [2.369, 3.77, 22.178], [7.62, 8.692, 24.0], [0.619, 3.448, 23.994], [7.639, 5.572, 20.151], [9.368, 7.548, 23.568], [2.182, 4.774, 18.219], [9.154, 7.582, 18.22], [7.703, 10.348, 20.403], [2.168, 9.981, 18.166], [4.116, 5.085, 20.422], [5.449, 2.688, 18.357], [4.119, 10.138, 22.476], [7.536, 2.969, 18.904], [9.372, 6.3, 21.981], [9.943, 6.744, 16.425], [7.62, 10.14, 22.478], [5.87, 3.774, 22.18], [7.62, 1.006, 23.953], [2.369, 2.301, 23.576], [0.619, 10.138, 22.476], [9.373, 3.77, 22.176], [7.622, 4.886, 22.457], [0.622, 1.004, 23.952], [4.117, 8.69, 23.996], [8.132, 3.983, 17.242], [4.12, 1.004, 23.951], [8.91, 7.889, 15.24], [9.618, 2.834, 16.606], [0.949, 7.946, 16.942], [8.619, 0.572, 14.752], [5.87, 9.028, 22.188], [7.622, 3.449, 23.99], [5.87, 1.056, 21.994], [5.868, 7.546, 23.567], [9.864, 5.051, 17.952], [5.918, 9.96, 19.736], [6.002, 0.69, 18.196], [4.119, 4.886, 22.459], [2.368, 9.024, 22.185], [3.777, 6.784, 18.634], [9.37, 1.05, 21.995], [9.379, 10.467, 18.021], [7.617, 6.251, 23.931], [1.163, 2.139, 18.702], [2.319, 5.995, 19.817], [6.604, 9.702, 15.805], [8.061, 5.605, 16.069], [4.118, 3.447, 23.992], [4.535, 6.843, 14.044], [0.299, 9.128, 18.595], [5.69, 6.19, 19.762], [4.698, 5.098, 15.166], [0.552, 4.952, 20.372], [9.872, 2.109, 13.917], [5.927, 3.055, 13.142], [7.811, 0.672, 16.648], [7.234, 9.574, 13.519], [6.143, 8.073, 19.15], [6.701, 7.684, 16.673], [0.782, 7.451, 19.737], [1.47, 2.14, 15.457], [4.292, 7.422, 16.139], [0.626, 10.361, 20.28], [5.103, 3.021, 15.013], [4.024, 10.062, 20.366], [4.077, 3.28, 17.018], [2.706, 8.86, 16.344], [6.484, 7.192, 14.423], [8.288, 6.168, 13.909], [9.338, 1.588, 19.756], [5.773, 5.01, 18.068]]}, "structure_after_r2SCAN": {"cell_angstrom": [10.5, 10.5, 29.0], "elements": "O Si O Si O O Si Si O Si O Si O O O O Si O O O O Si Si O O O Si O O O O O Si O O O O Si O O O O Si O O Si Si Si O O O Si O O Si O O O O O O Si Si O O O O O Si Si Si Si O Hf O O Hf O O O Hf Hf O O O Hf O Hf O Hf O O Hf O O O O Hf O O O O O Hf Hf O O Hf Hf O O Hf Hf O Hf O O Hf O O O O O O O O Hf O Hf O Hf O O O O O O Hf O O O Hf Hf Hf O O La O Lu La O La O O O O Lu O O Lu O Lu La O", "tags": "00111000011111000101011110011001010101110110101111110011011000000000001111222222211212111121222212111111212122222222212111122221112212121111211111111111111111111111", "positions_angstrom": [[10.264, 2.8, 5.278], [2.263, 7.018, 6.822], [1.984, 4.775, 15.724], [8.283, 1.714, 10.651], [3.87, 7.908, 10.531], [3.798, 2.827, 8.067], [10.419, 5.594, 7.318], [8.931, 3.667, 5.786], [3.517, 6.931, 5.819], [4.346, 9.084, 11.517], [5.015, 1.562, 9.914], [3.741, 2.514, 9.67], [7.057, 5.263, 12.129], [5.676, 9.745, 10.818], [2.628, 7.058, 8.403], [5.298, 7.05, 7.643], [6.586, 6.3, 8.235], [1.71, 1.399, 12.866], [7.691, 7.498, 8.3], [8.847, 6.33, 10.284], [1.378, 5.684, 6.639], [1.702, 5.463, 14.244], [2.375, 1.015, 14.408], [9.501, 2.302, 9.769], [0.619, 0.077, 10.892], [4.754, 1.205, 6.126], [3.985, 2.627, 6.463], [7.498, 0.708, 9.678], [3.181, 10.187, 11.604], [5.816, 10.239, 8.096], [1.142, 0.468, 5.908], [4.782, 8.601, 12.987], [9.658, 3.0, 8.348], [1.964, 10.017, 14.749], [2.437, 2.69, 5.914], [2.136, 4.513, 12.954], [10.167, 6.987, 8.094], [7.361, 6.387, 10.997], [3.76, 3.764, 10.692], [3.934, 1.253, 14.417], [7.506, 3.908, 5.0], [1.268, 8.18, 10.317], [5.961, 0.303, 9.6], [3.308, 9.922, 7.218], [8.538, 3.804, 13.335], [5.055, 7.336, 6.056], [0.469, 9.453, 9.741], [9.062, 7.471, 9.138], [6.318, 5.987, 9.806], [7.431, 3.078, 10.876], [9.43, 8.959, 9.64], [3.14, 4.906, 11.67], [1.452, 8.335, 6.314], [1.031, 9.946, 8.314], [2.515, 7.231, 9.982], [2.406, 1.73, 10.166], [5.306, 8.948, 5.832], [2.228, 5.829, 10.702], [7.555, 7.671, 11.941], [5.923, 6.235, 5.19], [10.247, 4.506, 8.5], [1.723, 9.815, 6.893], [6.281, 4.722, 5.762], [6.855, 5.044, 7.251], [4.933, 3.802, 5.834], [8.547, 2.899, 7.169], [9.44, 5.187, 6.096], [0.447, 2.175, 7.763], [0.943, 2.064, 6.193], [4.836, 10.209, 6.79], [2.007, 0.749, 11.383], [7.22, 3.639, 12.363], [2.503, 6.876, 14.229], [3.874, 5.166, 16.88], [0.698, 5.918, 23.764], [0.693, 8.36, 23.825], [9.448, 1.972, 23.403], [2.444, 5.967, 21.805], [4.194, 5.917, 23.762], [2.445, 0.72, 21.821], [2.444, 7.213, 23.394], [1.072, 3.164, 17.06], [6.798, 2.483, 16.274], [9.444, 8.692, 22.012], [4.36, 5.711, 12.296], [5.947, 1.972, 23.403], [4.067, 1.839, 19.401], [2.55, 0.548, 19.535], [8.616, 1.033, 12.052], [9.66, 5.907, 19.604], [5.942, 5.971, 21.804], [0.077, 5.671, 14.366], [0.697, 4.554, 22.287], [2.445, 3.438, 22.006], [7.696, 8.36, 23.827], [0.695, 3.116, 23.822], [7.73, 5.278, 19.953], [9.445, 7.216, 23.396], [2.266, 4.525, 18.103], [9.231, 7.303, 18.094], [7.776, 10.042, 20.243], [2.227, 9.734, 17.962], [4.216, 4.774, 20.248], [5.495, 2.427, 18.238], [4.195, 9.806, 22.303], [7.57, 2.675, 18.794], [9.448, 5.968, 21.808], [10.021, 6.494, 16.301], [7.696, 9.808, 22.306], [5.947, 3.442, 22.008], [7.696, 0.674, 23.78], [2.446, 1.97, 23.403], [0.695, 9.806, 22.304], [9.449, 3.438, 22.004], [7.698, 4.554, 22.285], [0.698, 0.673, 23.78], [4.193, 8.358, 23.824], [8.121, 3.795, 17.166], [4.196, 0.672, 23.779], [8.984, 7.694, 15.187], [9.582, 2.576, 16.533], [1.024, 7.692, 16.794], [8.714, 0.383, 14.647], [5.946, 8.696, 22.016], [7.699, 3.117, 23.818], [5.946, 0.724, 21.821], [5.944, 7.214, 23.394], [9.98, 4.767, 17.791], [5.974, 9.72, 19.588], [6.057, 0.444, 18.045], [4.195, 4.554, 22.286], [2.444, 8.692, 22.012], [3.868, 6.522, 18.529], [9.446, 0.719, 21.822], [9.456, 10.188, 17.868], [7.693, 5.919, 23.758], [1.202, 1.904, 18.587], [2.405, 5.733, 19.68], [6.677, 9.549, 15.676], [8.142, 5.376, 15.929], [4.194, 3.115, 23.819], [4.638, 6.711, 13.969], [0.378, 8.852, 18.427], [5.767, 5.93, 19.603], [4.668, 4.906, 14.998], [0.63, 4.66, 20.21], [9.9, 1.98, 13.839], [6.056, 2.875, 13.082], [7.902, 0.512, 16.539], [7.257, 9.494, 13.414], [6.199, 7.829, 19.016], [6.826, 7.522, 16.573], [0.863, 7.178, 19.592], [1.511, 2.054, 15.372], [4.391, 7.232, 16.049], [0.708, 10.059, 20.113], [5.133, 2.84, 14.908], [4.069, 9.758, 20.2], [4.154, 3.088, 16.907], [2.715, 8.626, 16.06], [6.562, 7.026, 14.32], [8.386, 6.038, 13.796], [9.414, 1.296, 19.594], [5.904, 4.801, 17.887]]}, "run_times": ["melt and quench of 2 cells with the learned potential PET-MAD, 64 runs (164 atoms): 2,017 to 5,329 s each on 4 vCPUs (AMD EPYC, Intel Xeon).", "r²SCAN relaxation, 128 runs (164 atoms): 129 to 757 s each on 16 vCPUs (AMD EPYC, Intel Xeon).", "HSE06 single point, 4 runs (164 atoms): 446 to 732 s each on 16 vCPUs (AMD EPYC, Intel Xeon)."]}